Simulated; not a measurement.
{"formula": "CrOCl", "space_group": "Pmmn", "property": "relaxed structure and ground state", "method": {"name": "r²SCAN+D4", "program": "dft", "in_general": "The crystal is relaxed with density functional theory in a plane-wave PAW code, using r²SCAN+D4, with spin. That is r²SCAN, a meta-GGA functional, with the D4 correction for dispersion forces. DFT starts from a learned potential's guess (PET-MAD or PET-OMat) where that lies near the starting structure, and from the starting structure too where the guess goes far. A few collinear magnetic orders are tried wherever a moment survives, and the relaxation keeps the starting symmetry unless such an order lowers it. All this is at 0 K, for perfectly ordered crystals, without zero-point energy, spin–orbit coupling or a Hubbard U. D4 adds an attraction between pairs of atoms, whose strength goes by their elements, their numbers of neighbours and their estimated charges, and a term for triples. For many elements the pairs' strength can change abruptly with the number of neighbours, which put steps of up to 40 meV per atom in the energies of their measured crystals as we scaled the cells. Such steps turned up with Be, Na, Mg, K, Ca, Cr, Mn, Fe, Co, Ni, Rb, Sr, Tc, Ru, Pd, In, Sn, Cs, Ba, Eu, Re, Os, Tl and Pb, though seldom with some of them. Smaller ones, of up to about 7 meV per atom, also turned up with some of the other elements, most often Mo and W."}, "notes": ["The dispersion term of r²SCAN+D4 can change abruptly with an atom's number of neighbours. As we scaled measured crystals' cells, this put steps of up to 41 meV per atom in the energies of some with Cr. We didn't check this crystal or its elements' references for such a step. One could make its cell and energy wrong."], "caution": "Some of these results are doubtful; see the notes after them.", "structure": {"origin_choice": 2, "cell": {"a": 3.183, "b": 3.851, "c": 7.756}, "sites": [["Cr", "2a", 0.25, 0.25, 0.1083], ["O", "2b", 0.25, 0.75, 0.0534], ["Cl", "2b", 0.25, 0.75, 0.6739]], "relaxed_in": "r²SCAN+D4", "starting_structure": "a calculated one from the Materials Project", "before_relaxation": {"space_group": "Pmmn", "origin_choice": 2, "cell": {"a": 3.19, "b": 3.867, "c": 7.952}, "sites": [["Cr", "2a", 0.25, 0.25, 0.106], ["O", "2b", 0.25, 0.75, 0.0522], ["Cl", "2b", 0.25, 0.75, 0.6814]]}}, "values": {"volume_Å3_per_atom": 15.85, "density_g_per_cm3": 3.61, "formation_energy_eV_per_atom": -2.069, "band_gap_eV": 1.56, "least_direct_gap_eV": 1.73, "magnetic_order": "ferromagnetic", "net_spin_moment_μB_per_formula_unit": 3.0, "largest_atomic_spin_moment_μB": 2.44}, "notes_on_the_results": {"notes": ["Relaxed CrOCl: space group Pmmn, 6 atoms in the primitive cell, 15.85 Å³ per atom, 3.61 g/cm³", "Neighbours: Cr has 4 O (2 at 1.97 and 2 at 2.03 Å) and 2 Cl at 2.32 Å [CrO₄Cl₂ octahedron, angles 82 to 104°]. O has 4 Cr (2 at 1.97 and 2 at 2.03 Å). Cl has 2 Cr at 2.32 Å (87° apart). The shortest Cr–Cr distance is 3.01 Å.", "The strongest bonds, judged by their lengths, form layers, and the shortest contact between those is Cl–Cl at 3.68 Å.", "Formation energy: −2.069 eV per atom, from antiferromagnetic bcc Cr (space group Im-3m), O₂ molecules and Cl₂ molecules.", "Magnetism: undecided, since the lowest states are too close to rank with confidence. One has opposed spins and no net moment, and the results here are for another, which is ferromagnetic, with a net moment of 3.00 μB per formula unit (μ₀M = 0.735 T). The pairs that O bridges at over 140° are Cr–O–Cr at 3.85 Å (155°). The moments within atomic spheres, whose radii are about 0.4 of each atom's shortest bond and so grow with it, are Cr 2.44 μB.", "This is the lowest state found from ten collinear starts. On the structure relaxed from parallel spins, rougher runs with fewer k-points give the states these energies in meV per Cr, by the share of Cr–Cr pairs that are opposed: parallel, 0; none at 3.01 Å, none at 3.85 Å and all at 6.57 Å, +0.1; 1/4 at 3.01 Å, none at 3.85 Å and 3/4 at 6.57 Å, +1.8; 1/4 at 3.01 Å, none at 3.85 Å and 1/4 at 6.57 Å, +1.8; half at 3.01 Å, all at 3.85 Å and half at 6.57 Å, +24. With the full k-points, and relaxed only where that promised a gain, the best other state lies 0.1 meV per Cr higher. The gap depends on the order: in r²SCAN+D4 and on the same k-points, the other state, with opposed spins and no net moment, has a gap that is 0.08 eV wider. In the rougher runs, an opposed order at +1.8 meV per Cr has a gap in r²SCAN+D4 that is 0.30 eV wider than parallel spins'. The list leaves out further states, from +5.7 up.", "Band gap (r²SCAN+D4): 1.56 eV, indirect, from the zone-boundary point k = (0, 0, 0.5) to a point near k = (0.31, 0, 0.5). Both edges belong to the majority spin. The least direct gap within one spin is 1.73 eV, at the zone-boundary point k = (0, 0, 0.5). Here k is in the reciprocal axes of the conventional cell."]}, "run_times": {"this_calculation": ["r²SCAN+D4 single point, 12 runs: from 3 s (6 atoms, 60 k-points, light settings) to 8 s (24 atoms, 16 k-points, spin-polarised, light settings) on 4 vCPUs (AMD EPYC), summing to 57 s.", "r²SCAN+D4 relaxation, 2 runs (6 atoms, spin-polarised): 6 s (100 k-points, 2 steps) and 10 s (80 k-points, 8 steps) on 4 vCPUs (AMD EPYC).", "r²SCAN+D4 relaxation, 5 runs (spin-polarised): from 5 s (6 atoms, 384 k-points, 2 steps) to 17 s (24 atoms, 24 k-points, 7 steps) on 16 vCPUs (AMD EPYC), summing to 49 s.", "r²SCAN+D4 single point with band energies (6 atoms, 448 k-points, bands at 132 k-points, spin-polarised): 6 s on 16 vCPUs (AMD EPYC).", "r²SCAN+D4 single point with band energies (6 atoms, 448 k-points, bands at 11 k-points, spin-polarised): 9 s on 4 vCPUs (AMD EPYC).", "Together these used 20 vCPU-minutes."]}}